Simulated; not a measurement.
{"formula": "Sr2AuIn3", "space_group": "Fmmm", "property": "optical response and colour of a metal", "method": {"name": "r²SCAN", "program": "dft", "known_error": "In our tests on 21 metals, its reflectance near 633 nm missed the measured one by 4 percentage points in the median, but by 19 to 28 in copper, TiN and AuAl₂, and in an earlier test by 38 in VN."}, "notes": ["The spectrum is that of independent particles, without local fields or spin–orbit coupling. The free electrons' damping isn't calculated, but taken as 0.1 eV. The transitions between bands are smeared by 0.1 eV, and their lifetimes, which would smooth peaks and dips, are left out.", "A reflectance is a flat surface's at normal incidence, and the colour is that of its mirror reflection in daylight. They and ε are means over polarisations. The film is free-standing and has that mean ε, and the sunlight is AM1.5G. The sphere is far smaller than the wavelength, and a value for a range is a mean over photon energy. The dip is the lowest clear local minimum from 390 to 750 nm, and its place is only rough.", "The lowest plasmon is taken as the first energy at which ε₁ rises through zero with an ε₂ under 2, or under 5 if that zero is sharp. The strongest peak of energy loss can lie far higher. Over 8 eV ε₁ often grazes zero, so the plasmon can be many eV wide, and another zero could have counted. Its energy hasn't been tested against measurement."], "caution": "The crystal's structure or ground state is in some doubt; see the notes after the results.", "values": {"unscreened_plasma_energy_of_free_electrons_eV": 4.31, "least_unscreened_plasma_energy_over_polarisations_eV": 3.42, "polarisation_of_plasmon_and_onset": "along a", "lowest_plasmon_eV": 10.82, "interband_onset_eV": null, "reflectance_percent": {"450 nm": 40, "550 nm": 56, "633 nm": 66, "650 nm": 67}, "permittivity_at_633_nm": {"ε1": -9.1, "ε2": 17}, "dip_in_reflectance": {"wavelength_nm": 420, "reflectance_percent": 39}, "interband_ε2": {"0.5 eV": 24, "0.75 eV": 24, "1 eV": 25, "1.25 eV": 25, "1.5 eV": 19, "2 eV": 15, "3 eV": 8.9, "5 eV": 4.2}, "plasmonic_quality_−ε1/ε2_at_633_nm": 0.53, "colour_CIELAB": {"L*": 80, "a*": 4, "b*": 16, "C*": 17}, "sunlight_absorbed_by_an_opaque_piece_percent": 38, "daylight_through_a_10_nm_film_percent": 36, "width_of_hyperbolic_range_eV": 0.0, "absorption_of_a_small_sphere_in_water_um2_per_um3": {"400 to 700 nm": 28, "700 to 1350 nm": 4.8}, "mean_interband_ε2_from_800_to_2500_nm": 23}, "structure": {"cell": {"a": 8.025, "b": 9.947, "c": 17.209}, "sites": [["Sr", "8f", 0.25, 0.25, 0.25], ["Sr", "8g", 0.2439, 0, 0], ["Au", "8i", 0, 0, 0.1673], ["In", "8i", 0, 0, 0.3295], ["In", "16m", 0, 0.2449, 0.0856]], "relaxed_in": "r²SCAN", "starting_structure": "a calculated one from the Alexandria database"}, "ground_state": {"method": "r²SCAN", "program": "dft", "energy_above_hull_meV_per_atom": 52, "magnetic_order": "none"}, "notes_on_the_results": {"notes": ["The free electrons' plasma energy is 4.31 eV (5.6 along a, 3.4 along b and 3.5 along c). The plasmon is given for light polarised along a, where the crystal conducts best. That polarisation's ε₁ first rises through zero at 2.45 eV, but with an ε₂ of 3.8 that is too damped to count as a plasmon. With such a loss a zero counts only if its width is under a fifth of its energy, and this one's width is 1.07 eV. The lowest zero that is sharp, or has little loss, is the plasmon at 10.82 eV.", "Up to 8 eV, the mean ε₂ of the transitions between bands has a local peak of 11 at 3.2 eV. For light polarised along a, the ε₂ of the transitions between bands is already over 1 at 0.3 eV, the lowest energy that is looked at, so no onset is given. A clear window, in which it stays under 1 just above the plasmon, is looked for only where the plasmon lies under 5 eV.", "The absorption of a small sphere of it in water has no strong, clear peak between 0.5 and 5 eV, but rises to 103 μm² per μm³ by 5 eV. The sphere's plasmon needs ε₁ near −3.5 and a small ε₂.", "From 4.31 eV to 5.78 eV, ε₁ is negative for one polarisation and positive for another, and that is the widest of several such stretches. But to count as hyperbolic it has to be larger in size than ε₂ in both, and no such range is 0.05 eV wide. Within that stretch it comes nearest at 5.36 eV, where ε is 1.0 + 4.3i along a, −2.8 + 3.5i along b and −3.1 + 3.6i along c.", "The remaining notes are on the crystal's structure and ground state.", "Another structure of this formula, one from Alexandria in space group Cm, lies 32 meV per atom below the crystal."]}, "run_times": {"this_property": ["r²SCAN single point with independent-particle optics (12 atoms, 189 k-points, 194 bands, k·p interpolation between the k-points): 6.7 min on 4 vCPUs (Intel Xeon)."]}}